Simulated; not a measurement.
{"formula": "NiPd5Zn4", "space_group": "P4/mmm", "property": "magnetic ground state among collinear orders", "method": {"name": "r²SCAN", "program": "dft", "known_error": "On metals of V to Ni other than oxides and halides in our tests, it told rightly whether a magnet has a net moment or is an antiferromagnet in 82 of 96, made strong magnets' net moments 14% too large on average, and gave moments to 13 of 22 that have no magnetic order. Its competing phases and elements may have used any of our builds. Put on one zero, their energies agreed within 0.13 meV per atom in nine of ten, but about one magnetic run in fifty ended in another state."}, "notes": ["The moments are spins alone, and a site's is that within a sphere whose radius is about 0.4 of its atom's shortest bond.", "A label such as Pd2 counts that element's sites, in the structure's order.", "Plain r²SCAN's moments in the antiferromagnetic metals that we tested were about right where the measured ones are large, but 1 to 2 μB too high where those are about 2 μB or less. Plain r²SCAN also gives moments, small or large, to many metals that have no magnetic order."], "caution": "Some of these results are doubtful; see the notes after them.", "values": {"magnetic_order": "antiferromagnetic", "kind_of_order_is_decided_in_this_method": true, "net_moment_μB_per_formula_unit": 0.0, "site_moments_μB": {"Ni": [0.91, -0.91], "Pd2": [0.06, -0.06]}, "list_of_orders": [{"order": "parallel spins", "energy_meV_per_magnetic_atom": 0}, {"order": "spins opposed in half of the Ni–Ni pairs at 2.91 Å, half at 4.11 Å and none at 16.24 Å", "energy_meV_per_magnetic_atom": 12.3}, {"order": "the ground state's order (spins opposed in none of the Ni–Ni pairs at 2.91 Å, none at 4.11 Å and all at 16.24 Å)", "energy_meV_per_magnetic_atom": 13.9}, {"order": "spins opposed in 1/4 of the Ni–Ni pairs at 2.91 Å, half at 4.11 Å and none at 16.24 Å", "energy_meV_per_magnetic_atom": 24}, {"order": "spins opposed in all of the Ni–Ni pairs at 2.91 Å, none at 4.11 Å and all at 16.24 Å", "energy_meV_per_magnetic_atom": 90}]}, "structure": {"cell": {"a": 2.907, "c": 16.237}, "sites": [["Ni", "1a", 0, 0, 0], ["Pd", "1d", 0.5, 0.5, 0.5], ["Pd", "2h", 0.5, 0.5, 0.0963], ["Pd", "2h", 0.5, 0.5, 0.2966], ["Zn", "2g", 0, 0, 0.1944], ["Zn", "2g", 0, 0, 0.3981]], "relaxed_in": "r²SCAN", "starting_structure": "a calculated one from the Alexandria database"}, "ground_state": {"method": "r²SCAN", "program": "dft", "energy_above_hull_meV_per_atom": 36}, "notes_on_the_results": {"notes": ["By their coarse meshes of k-points, the list's energies can be several meV off.", "Spins are parallel out to 15.65 Å, and opposed in all of the Ni–Ni pairs at 16.24 Å and in none at 16.44 Å. The spins form alternating (001) layers, 16.2 Å apart.", "This is the lowest state found from ten collinear starts. The list's distances and energies, per Ni, are from rougher runs with fewer k-points, on the structure relaxed from parallel spins. With the full k-points, and relaxed only where that promised a gain, this state lies 11.5 meV per Ni below parallel spins. Relaxing this order promised next to no gain, so its structure is the one to which the parallel start relaxed. The list leaves out further states, from +24 up."]}}